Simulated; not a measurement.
{"formula": "Sr2IrAuN", "space_group": "P4/mmm", "property": "Mössbauer parameters", "of": {"nucleus": "193Ir"}, "method": {"name": "r²SCAN", "program": "dft", "known_error": "These runs use's own PAW data, which differ from the ground state's."}, "notes": ["Spin–orbit coupling is left out, which can move the gradients at and beside Ir and Au. In our tests it moved some heavy elements' by next to nothing, and Bi's in Bi₂Se₃ by over half."], "structure": {"cell": {"a": 5.418, "c": 3.759}, "sites": [["Sr", "2e", 0, 0.5, 0.5], ["Ir", "1a", 0, 0, 0], ["Au", "1c", 0.5, 0.5, 0], ["N", "1b", 0, 0, 0.5]], "relaxed_in": "r²SCAN", "starting_structure": "a calculated one from the Open Quantum Materials Database"}, "values": {"sites": {"Ir": {"isomer_shift_mm_per_s": 1.63, "quadrupole_splitting_mm_per_s": -8.81, "Vzz_1e21_V_per_m2": -57.1, "asymmetry": 0, "Vzz_axis": "along c (towards a neighbouring N)"}}}, "ground_state": {"method": "r²SCAN", "program": "dft", "energy_above_hull_meV_per_atom": 0, "magnetic_order": "none"}, "notes_on_the_results": {"notes": ["The parameters are for atoms at rest. Velocities are for the γ ray of 73 keV. The splitting has the sign of eQVzz, for the ground level's tabulated quadrupole moment Q of +751 mb (Stone, IAEA, INDC(NDS)-0833, 2021).", "By Löwdin's projections in the DFT code, Ir's d orbitals hold 7.77 electrons, and dxy + dx²−y² − (dxz + dyz)/2 − dz² is +0.92, with z along the axis of Vzz. These counts move charge from anions to cations, so they compare only between sites with like neighbours, and to about 0.03 electron. A positive imbalance makes Vzz more positive, but uneven p orbitals, which aren't counted, often outweigh it.", "The isomer shift is against Ir metal, from the density at the nucleus by a straight line that is fitted to the measured shifts of 7 sites. So few sites make the known error itself unsure, and five of them are complex ions, which we calculated in salts of our own choice."]}, "run_times": {"this_property": ["r²SCAN single point with electric field gradients (5 atoms, 3,564 k-points): 25 s on 4 vCPUs (Intel Xeon).", "r²SCAN single point with electric field gradients on a coarser k-mesh as a check (5 atoms, 1,764 k-points): 11 s on 4 vCPUs (AMD EPYC).", "r²SCAN single point (5 atoms, 784 k-points): 12 s on 4 vCPUs (AMD EPYC).", "Together these used 3.2 vCPU-minutes."]}}